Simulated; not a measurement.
{"formula": "MgMoO4", "space_group": "P2/c", "property": "point defect", "of": {"defect": "interstitial Mg"}, "method": {"name": "r²SCAN supercell at one k-point, searched from several starting structures in PBEsol, corrected for its size, and set against HSE06's band edges", "program": "VASP 6.6.1, with our DFT code for the band edges and the permittivity, and pydefect 0.10.1 for the correction", "known_error": "This sort of defect wasn't checked systematically, but donors' levels deeper than 0.1 eV were 0.4 eV from measured ones on average, and anion vacancies' 0.6 eV; formation energies were 0.5 eV off for Schottky and Frenkel pairs, nearly all in halides, and a like calculation of neutral oxygen vacancies was 0.8 eV off."}, "notes": ["Charges from +2 to 0 were calculated, in a supercell of 96 atoms whose images lie 11.0 Å apart. There, at one mean-value k-point, away from Γ, VASP relaxed eight defect structures with PBEsol, and then, with r²SCAN, the best at each charge that the defect held. A relaxation stops, often at its first step in the second functional, once it is predicted to gain under 4 meV more in the first or 8 meV in the second, and that gain is counted. One that runs out of steps may have up to 50 meV left. The size correction (after Kumagai and Oba) uses a static permittivity of 11.3 to 19.8 by axis.", "Only its likeliest places were calculated, so a lower one may have been missed. Only the nearest neighbours are listed, so longer bonds may be left out. In such a compound of Mo, HSE06's gap may be too wide as well as too narrow, and the levels' depths err with it. The edges' error also passes into the formation energies of charged states, and of those with a shallow or localised carrier.", "The remaining notes are on the crystal's structure and ground state.", "The gap in r²SCAN is typically 20 to 30% too narrow, by our tests."], "caution": "Some of these results are doubtful; see the notes after them.", "values": {"host_band_gap_eV": 3.95, "stable_charges": [2, 1, 0], "further_charges_may_be_stable": true, "transition_levels": [{"charges": "+2/+1", "above_valence_band_eV": 2.78, "below_conduction_band_eV": 1.16, "kind": "electron localised at the defect"}, {"charges": "+1/0", "above_valence_band_eV": null, "below_conduction_band_eV": null}], "formation_energy_with_fermi_level_at_valence_band_top_eV": {"+2": -4.72, "+1": -1.94, "0": null}, "formation_energy_with_fermi_level_in_mid_gap_eV": -0.78, "growth_for_these_energies": {"favours_the_defect": "most", "chemical_potentials_from_elements_at_0_K_eV": {"Mg": -3.56}, "in_equilibrium_with": ["solid MgO from the Materials Project", "solid Mg₂Mo₃O₈ from our own calculations"]}, "opposite_growth": {"chemical_potentials_from_elements_at_0_K_eV": {"Mg": -5.54}, "in_equilibrium_with": ["O₂ gas at 1000 K and 1 bar", "solid MoO₃ from the Materials Project"], "adds_to_formation_energy_eV": 1.98}, "unpaired_electrons": {"+2": 0, "+1": 1}, "capture_of_a_carrier": {"charge_before": 1, "captures": "hole", "zero_phonon_line_eV": 2.78, "relaxation_energy_eV": 0.88, "mean_phonon_energy_meV": 75, "huang_rhys_factor": 11.7, "classical_barrier_to_nonradiative_capture_eV": 1.03, "emission_peak_if_radiative_eV": 1.9, "emission_width_at_300_K_eV": 0.64}}, "structure": {"cell": {"a": 4.691, "b": 5.701, "c": 4.884, "beta": 89.98}, "sites": [["Mg", "2e", 0, 0.177, 0.25], ["Mo", "2f", 0.5, 0.6895, 0.25], ["O", "4g", 0.2438, 0.1217, 0.5975], ["O", "4g", 0.2836, 0.3931, 0.0591]], "relaxed_in": "r²SCAN", "starting_structure": "a calculated one from the Materials Cloud three-dimensional crystals database, as copied in the data set Massive Atomic Diversity"}, "ground_state": {"method": "r²SCAN", "program": "our DFT code", "energy_above_hull_meV_per_atom": 6, "magnetic_order": "none"}, "notes_on_the_results": {"notes": ["Aligned by the mean electrostatic potential, HSE06's valence-band top lies 0.74 eV below r²SCAN's, and its conduction-band bottom 0.29 eV above r²SCAN's, whose gap is 2.91 eV with the supercell's settings. Unless it is said below, a deep level stays put while those edges move, so its depth changes by that edge's shift.", "At the level (+2/+1) the electron is localised on a single Mo (one with 6 O neighbours). Its energy is taken from the orbital that it fills, in the distorted cell with that orbital empty, since r²SCAN would spread it out, and moves with the conduction-band bottom from r²SCAN to HSE06. The level (+1/0) isn't given: a further electron may well be held like the one before it, but this method can't show how deeply. It isn't known whether the defect can turn negative.", "At a charge of +2, it has 6 O at 1.97 to 2.03 Å. At a charge of +1 the defect has the localised electron. 69% of its orbital is on one Mo, with 17% in all on two O nearby. The Mo's 6 bonds to O, of 1.74 to 2.42 Å, lengthen by between 0.00 and 0.11 Å.", "From its element at 0 K, whatever else that would form, it costs 3.56 eV less.", "At a charge of +1 the defect can capture a hole from the valence-band top, which frees 2.78 eV. The atoms then move, by 1.7 amu^½ Å in mass-weighted distance, and give 0.88 eV to phonons, so the emission peaks at 1.90 eV. Of that relaxation, 0.28 eV is the correction for the cell's size, mostly for the ions' polarisation beyond it. The motion and its forces are only those within the cell. By the forces that set off that motion, the phonons' mean energy is 75 meV, and so the Huang–Rhys factor is 12. That makes the band 0.60 eV wide at half its height in the cold, and 0.64 eV at 300 K. The two states' parabolas cross 1.0 eV up, which is the classical barrier to capture without light. Any error in HSE06's gap passes into these energies. Stiff modes rule the phonons' mean energy, so the Huang–Rhys factor is a lower bound. The hole is taken from its band's edge, though by this method it first traps itself in this crystal, by 0.63 eV, which would lower the zero-phonon line by as much. In our tests in GaN, this method's emission peaks were 0.15 to 0.9 eV too low.", "These further numbers aren't settled. By r²SCAN's own states, at +2, +1 and 0, without the trapped one, (+1/0) lies 0.52 eV below the conduction-band bottom.", "By this method an electron also traps itself in the perfect crystal, by 0.29 eV, so no more than the rest of its depth binds it to the defect.", "These numbers aren't settled, and are only for information. With the Fermi level at the valence-band top, the formation energy came out at 1.88 eV or less at a charge of 0. A bound isn't a run's energy, but that of the next charge with a weakly bound carrier added.", "O₂ is taken as no richer than at 1000 K and 1 bar, and all else is at 0 K. With the Fermi level less than 2.36 eV above the valence-band top its energy is below zero, so it would form until it had pushed the Fermi level back.", "The remaining notes are on the crystal's structure and ground state.", "The crystal lies 6 meV per atom above another structure of this formula, a measured one (COD 2300504) in space group C2/m."]}, "run_times": {"this_property": ["Our DFT code, r²SCAN single point (12 atoms, 72 k-points): 7 s on 4 vCPUs (AMD EPYC).", "Our DFT code, HSE06 single point with band energies (12 atoms, 72 k-points, bands at 5 k-points): 58 s on 16 vCPUs (AMD EPYC).", "Our DFT code, r²SCAN single point with band energies (12 atoms, 160 k-points, bands at 4 k-points): 10 s on 4 vCPUs (AMD EPYC).", "Our DFT code, r²SCAN DFPT Γ-point phonons, permittivity and Born charges with their ground state (12 atoms, 108 k-points, further k-points of its own for the field's response): 21 s on 16 vCPUs (Intel Xeon).", "pydefect, finite-size charge corrections, 10 runs: 2 to 4 s each on 4 vCPUs, summing to 27 s.", "Its runs, timed or not, include those on the perfect crystal, and any on an element, but not those behind its hull of competing phases."]}}